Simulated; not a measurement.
{"formula": "Co2PdSe4", "space_group": "C2/m", "property": "relaxed structure and formation energy", "method": {"name": "r²SCAN", "program": "dft", "known_error": "On compounds other than oxides and halides in our tests, it missed measured formation enthalpies by 0.06 eV per atom and volumes by 1.6% on average. Its competing phases and elements may have used any of our builds. Put on one zero, their energies agreed within 0.13 meV per atom in nine of ten, but about one magnetic run in fifty ended in another state."}, "notes": ["A learned potential took the relaxation's first steps, and DFT finished it. No distortion of lower symmetry was looked for, except any that an order of spins or orbitals brings, so the crystal may be unstable against one.", "The hull is built from a list of measured and predicted phases of these elements, in the same method. Most of those were relaxed by a learned potential and then loosely by DFT, which in a few left the potential's cell as it was.", "In our tests the cohesive energies of 22 transition metals missed by 0.4 eV per atom on average, and a compound carries its elements' errors in proportion.", "The states at the Fermi level are averaged over about 0.1 eV.", "A label such as Se1 counts that element's sites, in the structure's order."], "caution": "Some of these results are doubtful; see the notes after them.", "values": {"formation_energy_eV_per_atom": -0.301, "energy_above_hull_meV_per_atom": 52, "cohesive_energy_eV_per_atom": 3.68, "band_gap_eV": 0.0, "states_at_fermi_level_per_eV_per_atom": 0.51, "unenhanced_sommerfeld_coefficient_mJ_per_K2_per_mol_of_atoms": 1.19, "density_g_per_cm3": 7.23, "volume_Å3_per_atom": 17.72, "magnetic_order": "none", "dimensions_of_bonding": 3, "is_polar": false, "nearest_neighbours_Å": {"Co–Se": 2.35, "Pd–Se": 2.59}, "neighbours": {"Co": "6 Se at 2.35 to 2.46 Å and 1 Pd at 2.95 Å [CoSe₆ octahedron, angles 79 to 99°]", "Pd": "6 Se (2 at 2.59 and 4 at 2.62 Å) and 2 Co at 2.95 Å [PdSe₆ octahedron, angles 85 to 95°]", "Se1": "3 Co (2 at 2.35 and 1 at 2.38 Å) and 1 Pd at 2.59 Å", "Se2": "3 Co (1 at 2.41 and 2 at 2.46 Å) and 2 Pd at 2.62 Å"}, "shortest_distances_of_other_pairs_Å": {"Co–Co": 3.37, "Pd–Pd": 3.56}, "lowest_mixture_of_other_formulas": [{"formula": "Co3Se4", "space_group": "Fd-3m", "share_of_atoms": 0.5, "formation_energy_eV_per_atom": -0.339, "structure_is_from": "the Materials Project"}, {"formula": "PdSe", "space_group": "P4_2/m", "share_of_atoms": 0.286, "formation_energy_eV_per_atom": -0.389, "structure_is_from": "the Materials Project"}, {"formula": "CoSe2", "space_group": "Pnnm", "share_of_atoms": 0.214, "formation_energy_eV_per_atom": -0.335, "structure_is_from": "the Materials Project"}], "energy_above_that_mixture_meV_per_atom": 52}, "structure": {"cell": {"a": 12.763, "b": 3.562, "c": 6.139, "beta": 117.26}, "sites": [["Co", "4i", 0.2594, 0, 0.2766], ["Pd", "2a", 0, 0, 0], ["Se", "4i", 0.1347, 0, 0.469], ["Se", "4i", 0.3525, 0, 0.0116]], "relaxed_in": "r²SCAN", "before_relaxation": {"source": "a calculated one from the Alexandria database", "space_group": "C2/m", "cell": {"a": 12.687, "b": 3.62, "c": 6.164, "beta": 117.5}, "sites": [["Co", "4i", 0.2597, 0, 0.2797], ["Pd", "2a", 0, 0, 0], ["Se", "4i", 0.1331, 0, 0.472], ["Se", "4i", 0.3514, 0, 0.0111]]}}, "notes_on_the_results": {"notes": ["Through its 6 Se, Co shares a face with 1 Pd, edges with 6 Co, and corners with 6 Pd. Through its 6 Se, Pd shares faces with 2 Co, edges with 2 Pd, and corners with 12 Co.", "The formation energy is relative to ferromagnetic fcc Co (lower in r²SCAN than its usual form), fcc Pd (ferromagnetic in r²SCAN, unlike the real metal; the moments lower that metal by about 10 meV per Pd atom) and trigonal Se.", "Another structure of this formula, one from Alexandria in space group Fd-3m, lies 44 meV per atom below the crystal. That structure has a formation energy of −0.345 eV per atom and 18.2 Å³ per atom, and is listed with 14 atoms in its primitive cell. On its own mesh of k-points, that structure's gap is zero in r²SCAN.", "The relaxed crystal is itself among the listed phases, one built by analogy with a form of NiCo₂Se₄.", "No lower state came from starting with parallel or opposed spins."]}, "run_times": {"relaxation_and_ground_state": ["The learned potential PET-OMat, first guess at the structure, which DFT may not use (7 atoms): 10 s on 4 vCPUs (Intel Xeon).", "r²SCAN single point, 4 runs (7 atoms): from 13 s (384 k-points, light settings) to 18 s (432 k-points, light settings) on 4 vCPUs (AMD EPYC), summing to 63 s.", "r²SCAN single point, 16 runs: from 9 s (7 atoms, 384 k-points, spin-polarised, light settings) to 77 s (14 atoms, 200 k-points, spin-polarised, light settings) on 16 vCPUs (AMD EPYC), summing to 6.1 min.", "r²SCAN relaxation, 4 runs: from 13 s (7 atoms, 324 k-points, 5 steps) to 35 s (14 atoms, 150 k-points, spin-polarised, 8 steps) on 16 vCPUs (AMD EPYC), summing to 96 s.", "r²SCAN single point with band energies (7 atoms, 384 k-points, bands at 483 k-points): 18 s on 16 vCPUs (AMD EPYC).", "Together these used 2.2 vCPU-hours."]}}